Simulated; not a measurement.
{"material": "ZrH on Si(111)", "family": "metallic compounds on silicon and germanium", "design": {"semiconductor": "Si", "face": "(111)", "contact": "ZrH"}, "name": "ZrH on Si(111)", "semiconductor": "Si", "semiconductor_face": "(111)", "contact": "ZrH", "contact_structure": "relaxed from COD 1540981", "contact_space_group": "P4_2/mmc", "spin": "none, so any magnetic order is left out", "terminating_element": null, "segregated_element": null, "method": "Periodic cells of alternating semiconductor and contact, each with two interfaces and its own orientation of the contact, which takes the strain. The learned potential PET-MAD chose each cell's endings and arrangement. Our DFT code then relaxed all but the semiconductor's middle in r²SCAN (PAW, 480 eV). A barrier joins r²SCAN's Fermi level to the bulk's HSE06 band edges through the electrostatic potential in that middle, with spin–orbit coupling in the valence edge. It and the interface energy are means of the cell's two interfaces. The interface energy is against the bulk semiconductor and the strained contact, whose strain energy is the learned potential's, at the chemical potentials given, which are in the middle of any range that is left free, and against the pure element for any added atoms. That with no reservoir has each cell at the potentials that favour it least, of those that the two crystals allow. A relaxation has settled once its forces are under 0.12 eV/Å and the next step promises under 0.03 eV, or once they are under 0.35 eV/Å and two steps have gained under 0.03 eV.", "check_against_measurements": {"summary": "This method failed its comparison with measurements on such contacts. Against published barriers of 12 compound contacts on Si and Ge, half of them sputtered nitrides and most with one reading, it was 0.30 eV off (root mean square). The difference between two contacts was 0.36 eV off, which is worse than the 0.26 eV of predicting none, and had the right sign in only 7 of 18 pairs that differ by 0.2 eV or more. Three of the nitrides, including the worst miss, had an amorphous layer at the interface, which the calculation lacks, but it fails without them too. SiGe and interface energies are unchecked. So these values are this method's, and aren't known to be a real contact's.", "properties": {}}, "notes": ["every interface is clean and at 0 K; the search lets the outer 3 to 4 Å of each crystal mix, which for a reactive metal can take up most or all of the contact, as that may be only 11 Å thick", "the search is short and can miss the lowest arrangement, and the barriers have no image lowering or band bending", "the k-mesh is shifted to leave out the zone's centre, so states at a band's very edge aren't sampled; a negative barrier means that the Fermi level lies in the band, and its size is rough", "VASP supplied the band edges' small steps from the k-mesh to the true extrema, and the spin–orbit shift"], "caution": "Some of these results are doubtful; see the notes after them.", "electron_barrier_eV": 0.17, "hole_barrier_eV": 0.95, "hse06_band_gap_eV": 1.12, "interface_energy_J_per_m2": -0.25, "interface_energy_with_no_reservoir_J_per_m2": 0.06, "values_are": "means over the cells", "cells_without_a_result": 0, "barrier_standard_error_eV": 0.1, "barrier_standard_error_is": "from the 0.14 eV by which such a contact's cells usually scatter", "chemical_potentials_against_the_elements_eV": {"Si": 0.0, "Zr": -0.49, "H": -0.49}, "cells": [{"contact_face": "(100)", "contact_strains_percent": [2.5, -3.2], "area_angstrom2": 64.1, "formula": "H32Si72Zr37", "electron_barrier_eV": 0.23, "hole_barrier_eV": 0.89, "interface_energy_J_per_m2": -0.39, "depth_of_the_deepest_atom_whose_bonding_differs_from_the_bulks_angstrom": 4.0, "k_mesh": [4, 4, 1], "largest_force_eV_per_angstrom": 0.074, "relaxation_settled": true, "thickest_mixed_layer_angstrom": 2.4, "contact_atoms": 69, "contact_atoms_over_3.6_angstrom_from_the_semiconductors": 33, "structure_from_the_learned_potential": {"lattice_angstrom": [[0.0, 6.662, 0.0], [-9.616, -3.331, 0.0], [-4.382, -2.418, 36.335]], "species": ["Zr", "H", "H", "H", "Zr", "H", "Zr", "H", "Zr", "H", "H", "Zr", "Zr", "Zr", "H", "Zr", "Si", "Si", "Zr", "Zr", "Si", "Si", "Si", "Si", "Zr", "Zr", "Si", "Si", "Si", "Si", "Si", "Si", "Si", "Si", "Si", "Si", "Si", "Si", "Si", "Si", "Si", "Si", "Si", "Si", "Si", "Si", "Si", "Si", "Si", "Si", "Si", "Si", "Si", "Si", "Si", "Si", "Si", "Si", "Si", "Si", "Si", "Si", "Si", "Si", "Si", "Si", "Si", "Si", "Si", "Si", "Si", "Si", "Si", "Si", "Si", "Si", "Si", "Si", "Si", "Si", "Si", "Si", "Si", "Si", "Si", "Si", "Si", "Zr", "Zr", "Zr", "Si", "Si", "Si", "Si", "Zr", "Zr", "Si", "Zr", "H", "H", "H", "H", "Zr", "H", "H", "Zr", "Zr", "H", "Zr", "Zr", "Zr", "H", "Zr", "Zr", "Zr", "Zr", "Zr", "H", "H", "H", "H", "H", "H", "H", "H", "Zr", "Zr", "Zr", "Zr", "Zr", "Zr", "Zr", "Zr", "H", "H", "H", "H", "H", "H", "H", "H"], "cartesian_positions_angstrom": [[-6.219, 1.384, -15.182], [-0.327, 6.353, -14.855], [-7.524, 3.008, -14.901], [-0.104, 3.0, -14.794], [-1.524, 1.36, -14.823], [-4.938, 2.983, -14.861], [-6.232, -2.074, -14.77], [-2.756, -0.405, -14.677], [-1.389, 4.594, -14.542], [-6.208, -0.248, -13.99], [-3.23, 1.438, -13.817], [-8.828, 3.302, -13.191], [-4.292, -0.095, -13.181], [-8.136, -0.004, -13.097], [-5.116, 4.681, -13.02], [-3.717, 3.092, -12.964], [-6.262, 2.087, -12.656], [-0.975, 2.389, -12.446], [-6.243, 4.372, -11.139], [-0.977, 4.521, -10.872], [-7.895, 2.055, -10.949], [-3.629, -1.082, -10.754], [-9.07, -2.509, -10.626], [-8.026, -0.261, -10.377], [-2.106, 1.129, -10.264], [-5.437, 1.045, -10.267], [-3.735, 3.287, -10.246], [-0.004, 6.624, -8.371], [-1.907, 3.318, -8.363], [-5.732, 3.36, -8.408], [-3.798, -0.076, -8.266], [-7.656, -0.046, -8.112], [0.006, 4.427, -7.473], [-7.68, -2.302, -7.455], [-1.888, 1.102, -7.462], [-3.823, 4.385, -7.438], [-5.711, 1.137, -7.466], [-7.693, -2.221, -5.104], [-3.846, 4.442, -5.104], [-5.77, 1.11, -5.104], [0.0, 4.442, -5.104], [-1.923, 1.11, -5.104], [-5.77, -1.11, -4.318], [-1.923, 5.552, -4.318], [-3.846, 2.221, -4.318], [-7.693, 2.221, -4.318], [0.0, 2.221, -4.318], [-5.77, -1.11, -1.963], [-1.923, 5.552, -1.963], [-3.846, 2.221, -1.963], [-7.693, 2.221, -1.963], [0.0, 2.221, -1.963], [-3.846, 0.0, -1.178], [0.0, 6.662, -1.178], [-1.923, 3.331, -1.178], [-5.77, 3.331, -1.178], [-7.693, 0.0, -1.178], [-3.846, 0.0, 1.178], [0.0, 6.662, 1.178], [-1.923, 3.331, 1.178], [-5.77, 3.331, 1.178], [-7.693, 0.0, 1.178], [-1.923, 1.11, 1.963], [-7.693, -2.221, 1.963], [0.0, 4.442, 1.963], [-3.846, 4.442, 1.963], [-5.77, 1.11, 1.963], [-1.923, 1.11, 4.318], [-7.693, -2.221, 4.318], [0.0, 4.442, 4.318], [-3.846, 4.442, 4.318], [-5.77, 1.11, 4.318], [0.0, 2.221, 5.104], [-5.77, -1.11, 5.104], [-7.693, 2.221, 5.104], [-1.923, 5.552, 5.104], [-3.846, 2.221, 5.104], [-7.72, 2.283, 7.4], [-3.838, 2.285, 7.403], [-5.778, -1.046, 7.462], [-0.048, 2.186, 7.511], [-1.9, 5.518, 7.519], [-5.779, 3.423, 8.204], [-7.728, 0.042, 8.234], [-3.836, 0.045, 8.249], [-1.958, 3.309, 8.477], [-9.6, 3.307, 8.47], [-7.302, 2.184, 10.082], [-4.253, 2.187, 10.086], [-5.768, -0.989, 10.379], [-8.688, 0.037, 10.46], [-2.871, 0.041, 10.492], [-8.576, -2.278, 10.591], [-2.998, 4.394, 10.619], [-1.29, 2.196, 11.333], [-0.648, 5.517, 11.36], [-5.786, 1.896, 12.291], [-8.02, 0.274, 13.062], [-9.346, -1.343, 13.07], [-6.846, -1.367, 13.063], [-2.175, 5.315, 13.092], [-4.682, -1.402, 13.088], [-3.533, 0.258, 13.095], [-2.246, 1.954, 13.111], [-9.259, 1.966, 13.15], [-3.532, 3.598, 13.195], [-8.007, 3.627, 13.156], [-3.764, 1.789, 14.543], [-0.934, 1.991, 14.701], [-0.956, 5.338, 14.741], [-5.766, -1.409, 14.793], [-6.962, 0.299, 14.819], [-5.776, 1.994, 14.962], [-8.191, 0.379, 16.493], [-3.372, 3.747, 16.5], [-8.19, 3.693, 16.48], [-3.395, 0.4, 16.439], [-7.005, 2.046, 16.605], [-2.166, 5.406, 16.43], [-6.989, -1.312, 16.487], [-2.19, 2.06, 16.361], [-4.575, 2.076, 16.628], [-9.397, 2.033, 16.455], [-4.583, -1.279, 16.478], [-9.364, -1.292, 16.374], [-5.798, 2.084, 18.26], [-0.987, 5.421, 18.123], [-5.783, -1.252, 18.124], [-0.972, 2.056, 17.996], [-8.17, 0.475, 19.783], [-3.421, 3.79, 19.745], [-8.178, 3.742, 19.767], [-3.415, 0.452, 19.807], [-6.935, 2.111, 19.981], [-2.188, 5.47, 19.803], [-7.01, -1.213, 19.762], [-2.246, 2.11, 19.59], [-4.637, 2.135, 19.938], [-9.423, 2.13, 19.816], [-4.635, -1.196, 19.835], [-9.33, -1.233, 19.604]]}, "structure_relaxed_in_r2scan": {"lattice_angstrom": [[0.0, 6.662, 0.0], [-9.616, -3.331, 0.0], [-4.433, -2.429, 36.33]], "species": ["Zr", "H", "H", "H", "Zr", "H", "Zr", "H", "Zr", "H", "H", "Zr", "Zr", "Zr", "H", "Zr", "Si", "Si", "Zr", "Zr", "Si", "Si", "Si", "Si", "Zr", "Zr", "Si", "Si", "Si", "Si", "Si", "Si", "Si", "Si", "Si", "Si", "Si", "Si", "Si", "Si", "Si", "Si", "Si", "Si", "Si", "Si", "Si", "Si", "Si", "Si", "Si", "Si", "Si", "Si", "Si", "Si", "Si", "Si", "Si", "Si", "Si", "Si", "Si", "Si", "Si", "Si", "Si", "Si", "Si", "Si", "Si", "Si", "Si", "Si", "Si", "Si", "Si", "Si", "Si", "Si", "Si", "Si", "Si", "Si", "Si", "Si", "Si", "Zr", "Zr", "Zr", "Si", "Si", "Si", "Si", "Zr", "Zr", "Si", "Zr", "H", "H", "H", "H", "Zr", "H", "H", "Zr", "Zr", "H", "Zr", "Zr", "Zr", "H", "Zr", "Zr", "Zr", "Zr", "Zr", "H", "H", "H", "H", "H", "H", "H", "H", "Zr", "Zr", "Zr", "Zr", "Zr", "Zr", "Zr", "Zr", "H", "H", "H", "H", "H", "H", "H", "H"], "cartesian_positions_angstrom": [[-6.146, 1.356, -15.223], [-0.268, 6.27, -14.904], [-7.469, 2.986, -14.933], [-0.056, 2.93, -14.783], [-1.474, 1.27, -14.861], [-4.841, 2.947, -14.845], [-6.177, -2.108, -14.693], [-2.701, -0.472, -14.693], [-1.317, 4.507, -14.527], [-6.102, -0.269, -13.966], [-3.193, 1.373, -13.87], [-8.806, 3.256, -13.247], [-4.182, -0.16, -13.14], [-8.001, -0.032, -13.044], [-5.02, 4.627, -12.991], [-3.627, 3.01, -12.97], [-6.204, 2.07, -12.711], [-0.905, 2.354, -12.521], [-6.263, 4.357, -11.146], [-1.021, 4.519, -11.028], [-7.901, 2.044, -11.005], [-3.687, -1.071, -10.65], [-9.052, -2.553, -10.667], [-8.121, -0.286, -10.37], [-2.097, 1.141, -10.317], [-5.486, 1.089, -10.272], [-3.747, 3.262, -10.273], [-0.005, 6.64, -8.396], [-1.935, 3.318, -8.381], [-5.772, 3.402, -8.415], [-3.813, -0.07, -8.29], [-7.692, -0.015, -8.122], [-0.025, 4.446, -7.469], [-7.708, -2.277, -7.45], [-1.896, 1.102, -7.474], [-3.847, 4.385, -7.437], [-5.722, 1.166, -7.466], [-7.693, -2.221, -5.104], [-3.846, 4.442, -5.104], [-5.77, 1.11, -5.104], [0.0, 4.442, -5.104], [-1.923, 1.11, -5.104], [-5.77, -1.11, -4.318], [-1.923, 5.552, -4.318], [-3.846, 2.221, -4.318], [-7.693, 2.221, -4.318], [0.0, 2.221, -4.318], [-5.77, -1.11, -1.963], [-1.923, 5.552, -1.963], [-3.846, 2.221, -1.963], [-7.693, 2.221, -1.963], [0.0, 2.221, -1.963], [-3.846, 0.0, -1.178], [0.0, 6.662, -1.178], [-1.923, 3.331, -1.178], [-5.77, 3.331, -1.178], [-7.693, 0.0, -1.178], [-3.846, 0.0, 1.178], [0.0, 6.662, 1.178], [-1.923, 3.331, 1.178], [-5.77, 3.331, 1.178], [-7.693, 0.0, 1.178], [-1.923, 1.11, 1.963], [-7.693, -2.221, 1.963], [0.0, 4.442, 1.963], [-3.846, 4.442, 1.963], [-5.77, 1.11, 1.963], [-1.923, 1.11, 4.318], [-7.693, -2.221, 4.318], [0.0, 4.442, 4.318], [-3.846, 4.442, 4.318], [-5.77, 1.11, 4.318], [0.0, 2.221, 5.104], [-5.77, -1.11, 5.104], [-7.693, 2.221, 5.104], [-1.923, 5.552, 5.104], [-3.846, 2.221, 5.104], [-7.72, 2.281, 7.398], [-3.818, 2.278, 7.407], [-5.766, -1.066, 7.443], [-0.029, 2.179, 7.507], [-1.9, 5.502, 7.531], [-5.773, 3.404, 8.23], [-7.694, 0.037, 8.25], [-3.846, 0.038, 8.266], [-1.942, 3.28, 8.522], [-9.585, 3.297, 8.488], [-7.326, 2.173, 10.079], [-4.246, 2.172, 10.087], [-5.798, -1.05, 10.379], [-8.781, 0.074, 10.435], [-2.831, 0.062, 10.498], [-8.6, -2.262, 10.558], [-2.992, 4.399, 10.588], [-1.314, 2.191, 11.377], [-0.65, 5.508, 11.427], [-5.797, 1.992, 12.308], [-8.039, 0.356, 13.029], [-9.38, -1.281, 13.035], [-6.892, -1.324, 12.981], [-2.177, 5.38, 13.103], [-4.642, -1.317, 13.034], [-3.528, 0.373, 13.107], [-2.244, 2.025, 13.139], [-9.294, 2.007, 13.195], [-3.535, 3.654, 13.179], [-8.046, 3.657, 13.142], [-3.704, 2.011, 14.596], [-0.91, 2.005, 14.71], [-0.988, 5.344, 14.782], [-5.785, -1.353, 14.717], [-6.974, 0.345, 14.8], [-5.779, 2.041, 14.943], [-8.207, 0.362, 16.491], [-3.388, 3.698, 16.462], [-8.206, 3.683, 16.468], [-3.383, 0.342, 16.492], [-7.016, 2.03, 16.574], [-2.175, 5.358, 16.461], [-7.003, -1.306, 16.411], [-2.2, 2.021, 16.365], [-4.582, 2.018, 16.61], [-9.414, 2.02, 16.476], [-4.59, -1.312, 16.413], [-9.365, -1.307, 16.381], [-5.807, 2.077, 18.258], [-0.984, 5.367, 18.175], [-5.796, -1.266, 18.056], [-0.992, 2.036, 17.991], [-8.151, 0.462, 19.729], [-3.43, 3.8, 19.704], [-8.169, 3.733, 19.733], [-3.424, 0.439, 19.794], [-6.943, 2.101, 19.985], [-2.184, 5.46, 19.848], [-7.011, -1.244, 19.718], [-2.272, 2.106, 19.604], [-4.619, 2.114, 19.925], [-9.405, 2.104, 19.855], [-4.646, -1.211, 19.779], [-9.295, -1.249, 19.583]]}}, {"contact_face": "(001)", "contact_strains_percent": [6.3, -2.2], "area_angstrom2": 76.9, "formula": "H42Si96Zr36", "electron_barrier_eV": 0.11, "hole_barrier_eV": 1.01, "interface_energy_J_per_m2": -0.1, "rough_electron_barriers_at_the_semiconductors_upper_and_lower_faces_from_the_field_in_its_middle_eV": [0.01, 0.21], "k_mesh": [4, 4, 1], "largest_force_eV_per_angstrom": 0.102, "relaxation_settled": true, "thickest_mixed_layer_angstrom": 1.6, "contact_atoms": 78, "contact_atoms_over_3.6_angstrom_from_the_semiconductors": 40, "structure_from_the_learned_potential": {"lattice_angstrom": [[-7.693, 0.0, 0.0], [1.923, -9.993, 0.0], [2.817, -4.288, 36.561]], "species": ["H", "H", "H", "H", "H", "H", "H", "H", "H", "H", "H", "H", "H", "H", "Zr", "Zr", "Zr", "Zr", "Zr", "Zr", "Zr", "Si", "Si", "Si", "Si", "Si", "Si", "Si", "Si", "Si", "Si", "Si", "Si", "Si", "Si", "Si", "Si", "Si", "Si", "Si", "Si", "Si", "Si", "Si", "Si", "Si", "Si", "Si", "Si", "Si", "Si", "Si", "Si", "Si", "Si", "Si", "Si", "Si", "Si", "Si", "Si", "Si", "Si", "Si", "Si", "Si", "Si", "Si", "Si", "Si", "Si", "Si", "Si", "Si", "Si", "Si", "Si", "Si", "Si", "Si", "Si", "Si", "Si", "Si", "Si", "Si", "Si", "Si", "Si", "Si", "Si", "Si", "Si", "Si", "Si", "Si", "Si", "Si", "Si", "Si", "Si", "Si", "Si", "Si", "Si", "Zr", "Si", "Si", "Si", "Si", "Si", "Si", "Si", "Si", "Si", "Si", "Si", "Si", "Zr", "Zr", "Zr", "Zr", "Zr", "Zr", "Zr", "H", "H", "H", "H", "H", "H", "H", "H", "H", "H", "H", "H", "H", "H", "Zr", "Zr", "Zr", "Zr", "Zr", "Zr", "Zr", "H", "H", "H", "H", "H", "H", "H", "Zr", "Zr", "Zr", "Zr", "Zr", "Zr", "Zr", "H", "H", "H", "H", "H", "H", "H", "Zr", "Zr", "Zr", "Zr", "Zr", "Zr", "Zr"], "cartesian_positions_angstrom": [[-4.704, -5.597, -17.072], [-1.693, -4.213, -17.103], [0.021, -7.176, -14.656], [-6.436, -2.61, -14.653], [1.546, -9.798, -14.629], [-2.406, -6.349, -14.593], [-1.066, -2.127, -14.6], [-4.02, -3.467, -14.577], [-3.304, -1.423, -14.568], [0.688, -4.874, -14.551], [-0.745, -9.231, -14.555], [-5.712, -0.597, -14.542], [-3.078, -8.474, -14.499], [-5.385, -7.715, -14.474], [-0.812, -5.81, -13.441], [-7.372, -1.211, -13.377], [-5.589, -3.891, -13.321], [-2.423, -3.047, -13.316], [-4.136, -0.028, -13.303], [-3.913, -6.814, -13.235], [0.78, -8.475, -13.217], [-1.832, -7.772, -11.565], [-1.93, -0.996, -11.557], [-0.018, -4.232, -11.446], [-3.77, -4.525, -11.402], [-5.649, -1.22, -11.332], [-5.566, -7.652, -11.155], [0.058, -6.576, -10.712], [-5.696, -9.974, -10.696], [-1.872, -9.938, -10.561], [-1.942, -3.22, -10.557], [-5.7, -3.4, -10.51], [-3.623, -6.652, -10.439], [-0.017, -6.655, -8.32], [-0.018, -0.02, -8.31], [-1.923, -9.983, -8.227], [-1.946, -3.303, -8.221], [-5.779, -3.372, -8.189], [-3.805, -6.668, -8.142], [0.007, -8.87, -7.488], [-0.007, -2.217, -7.466], [-3.869, -8.91, -7.466], [-5.783, -5.589, -7.46], [-3.87, -2.217, -7.454], [-1.893, -5.533, -7.447], [0.0, -2.221, -5.104], [0.0, -8.883, -5.104], [-3.846, -2.221, -5.104], [-3.846, -8.883, -5.104], [-5.77, -5.552, -5.104], [-1.923, -5.552, -5.104], [-5.77, -1.11, -4.318], [-5.77, -7.773, -4.318], [-1.923, -1.11, -4.318], [-1.923, -7.773, -4.318], [-3.846, -4.442, -4.318], [0.0, -4.442, -4.318], [-5.77, -1.11, -1.963], [-5.77, -7.773, -1.963], [-1.923, -1.11, -1.963], [-1.923, -7.773, -1.963], [-3.846, -4.442, -1.963], [0.0, -4.442, -1.963], [-3.846, 0.0, -1.178], [-3.846, -6.662, -1.178], [0.0, 0.0, -1.178], [0.0, -6.662, -1.178], [-1.923, -3.331, -1.178], [-5.77, -3.331, -1.178], [-3.846, 0.0, 1.178], [-3.846, -6.662, 1.178], [0.0, 0.0, 1.178], [0.0, -6.662, 1.178], [-1.923, -3.331, 1.178], [-5.77, -3.331, 1.178], [0.0, -8.883, 1.963], [-1.923, -5.552, 1.963], [-3.846, -8.883, 1.963], [-5.77, -5.552, 1.963], [0.0, -2.221, 1.963], [-3.846, -2.221, 1.963], [0.0, -8.883, 4.318], [-1.923, -5.552, 4.318], [-3.846, -8.883, 4.318], [-5.77, -5.552, 4.318], [0.0, -2.221, 4.318], [-3.846, -2.221, 4.318], [-5.77, -7.773, 5.104], [0.0, -4.442, 5.104], [-1.923, -7.773, 5.104], [-3.846, -4.442, 5.104], [-5.77, -1.11, 5.104], [-1.923, -1.11, 5.104], [-1.905, -1.104, 7.424], [-5.761, -1.077, 7.437], [-5.738, -7.753, 7.456], [-1.963, -7.768, 7.466], [-0.052, -4.419, 7.488], [-3.895, -4.498, 7.501], [-0.011, -6.698, 8.202], [-1.89, -9.999, 8.202], [-5.76, -9.977, 8.208], [-5.784, -3.274, 8.238], [-2.033, -3.293, 8.272], [-3.85, -6.708, 8.387], [-0.172, -4.295, 10.268], [-3.502, -0.364, 10.49], [0.017, -6.968, 10.508], [-7.604, -0.059, 10.518], [-5.53, -2.978, 10.534], [-2.469, -2.627, 10.571], [-3.886, -7.132, 10.747], [-5.754, -5.591, 11.23], [-1.941, -6.011, 11.514], [0.042, -9.049, 11.552], [-5.539, -0.731, 11.584], [-0.556, -1.97, 11.753], [-3.879, -3.683, 12.021], [-2.579, -8.47, 12.975], [0.29, -6.78, 13.181], [-3.016, -1.269, 13.184], [-6.12, -2.95, 13.194], [-1.498, -4.04, 13.256], [-5.641, -9.789, 13.24], [-4.263, -5.892, 13.337], [-1.19, -7.73, 14.442], [-4.105, -9.154, 14.449], [-1.458, -0.574, 14.475], [-4.532, -2.058, 14.48], [-6.824, -1.344, 14.483], [-1.888, -9.841, 14.475], [1.117, -8.378, 14.491], [-5.88, -6.343, 14.534], [-0.592, -5.514, 14.542], [0.092, -3.492, 14.548], [-5.189, -4.274, 14.557], [-3.388, -7.254, 14.535], [-2.878, -4.922, 14.571], [-2.244, -2.645, 14.58], [-6.723, -4.908, 15.821], [-3.707, -3.469, 15.835], [-0.652, -2.013, 15.826], [-5.025, -7.791, 15.779], [-2.027, -6.348, 15.835], [-5.3, -0.628, 15.783], [-0.377, -9.155, 15.773], [-5.882, -6.364, 17.018], [-2.864, -4.907, 17.037], [0.148, -3.469, 17.032], [-4.202, -9.205, 17.004], [-1.217, -7.779, 17.021], [-4.497, -2.03, 17.033], [-1.487, -0.586, 17.016], [0.276, -7.035, 18.23], [-4.381, -5.611, 18.243], [-1.369, -4.182, 18.258], [-5.702, -9.931, 18.207], [-2.738, -8.463, 18.232], [-6.01, -2.771, 18.247], [-2.966, -1.344, 18.243], [-5.882, -6.336, 19.459], [-2.89, -4.88, 19.49], [0.175, -3.492, 19.465], [-4.219, -9.221, 19.475], [-1.22, -7.742, 19.477], [-4.509, -2.047, 19.489], [-1.448, -0.636, 19.471], [-6.718, -4.922, 20.668], [-3.679, -3.44, 20.732], [-0.664, -2.094, 20.682], [-5.055, -7.779, 20.672], [-2.028, -6.304, 20.691], [-5.295, -0.617, 20.752], [-0.376, -9.19, 20.728]]}, "structure_relaxed_in_r2scan": {"lattice_angstrom": [[-7.693, 0.0, 0.0], [1.923, -9.993, 0.0], [2.616, -4.34, 36.542]], "species": ["H", "H", "H", "H", "H", "H", "H", "H", "H", "H", "H", "H", "H", "H", "Zr", "Zr", "Zr", "Zr", "Zr", "Zr", "Zr", "Si", "Si", "Si", "Si", "Si", "Si", "Si", "Si", "Si", "Si", "Si", "Si", "Si", "Si", "Si", "Si", "Si", "Si", "Si", "Si", "Si", "Si", "Si", "Si", "Si", "Si", "Si", "Si", "Si", "Si", "Si", "Si", "Si", "Si", "Si", "Si", "Si", "Si", "Si", "Si", "Si", "Si", "Si", "Si", "Si", "Si", "Si", "Si", "Si", "Si", "Si", "Si", "Si", "Si", "Si", "Si", "Si", "Si", "Si", "Si", "Si", "Si", "Si", "Si", "Si", "Si", "Si", "Si", "Si", "Si", "Si", "Si", "Si", "Si", "Si", "Si", "Si", "Si", "Si", "Si", "Si", "Si", "Si", "Si", "Zr", "Si", "Si", "Si", "Si", "Si", "Si", "Si", "Si", "Si", "Si", "Si", "Si", "Zr", "Zr", "Zr", "Zr", "Zr", "Zr", "Zr", "H", "H", "H", "H", "H", "H", "H", "H", "H", "H", "H", "H", "H", "H", "Zr", "Zr", "Zr", "Zr", "Zr", "Zr", "Zr", "H", "H", "H", "H", "H", "H", "H", "Zr", "Zr", "Zr", "Zr", "Zr", "Zr", "Zr", "H", "H", "H", "H", "H", "H", "H", "Zr", "Zr", "Zr", "Zr", "Zr", "Zr", "Zr"], "cartesian_positions_angstrom": [[-4.598, -5.597, -17.106], [-1.583, -4.22, -17.124], [0.134, -7.206, -14.746], [-6.361, -2.586, -14.704], [1.624, -9.793, -14.723], [-2.286, -6.361, -14.655], [-0.966, -2.098, -14.644], [-3.955, -3.486, -14.609], [-3.173, -1.456, -14.566], [0.774, -4.866, -14.609], [-0.664, -9.246, -14.623], [-5.578, -0.577, -14.605], [-2.99, -8.434, -14.507], [-5.286, -7.705, -14.542], [-0.686, -5.898, -13.5], [-7.253, -1.141, -13.455], [-5.594, -3.842, -13.336], [-2.307, -3.11, -13.347], [-4.016, 0.006, -13.301], [-3.862, -6.748, -13.287], [0.872, -8.513, -13.307], [-1.859, -7.756, -11.611], [-1.901, -1.01, -11.636], [-0.025, -4.29, -11.442], [-3.775, -4.527, -11.446], [-5.626, -1.227, -11.357], [-5.574, -7.668, -11.188], [0.042, -6.616, -10.672], [-5.681, -9.986, -10.694], [-1.844, -9.953, -10.577], [-1.948, -3.219, -10.574], [-5.699, -3.408, -10.516], [-3.638, -6.66, -10.45], [-0.019, -6.668, -8.295], [-0.012, -0.02, -8.312], [-1.91, -9.981, -8.233], [-1.937, -3.314, -8.231], [-5.778, -3.361, -8.191], [-3.815, -6.66, -8.148], [0.016, -8.878, -7.476], [-0.006, -2.213, -7.465], [-3.863, -8.906, -7.474], [-5.788, -5.581, -7.458], [-3.857, -2.214, -7.461], [-1.897, -5.536, -7.447], [0.0, -2.221, -5.104], [0.0, -8.883, -5.104], [-3.846, -2.221, -5.104], [-3.846, -8.883, -5.104], [-5.77, -5.552, -5.104], [-1.923, -5.552, -5.104], [-5.77, -1.11, -4.318], [-5.77, -7.773, -4.318], [-1.923, -1.11, -4.318], [-1.923, -7.773, -4.318], [-3.846, -4.442, -4.318], [0.0, -4.442, -4.318], [-5.77, -1.11, -1.963], [-5.77, -7.773, -1.963], [-1.923, -1.11, -1.963], [-1.923, -7.773, -1.963], [-3.846, -4.442, -1.963], [0.0, -4.442, -1.963], [-3.846, 0.0, -1.178], [-3.846, -6.662, -1.178], [0.0, 0.0, -1.178], [0.0, -6.662, -1.178], [-1.923, -3.331, -1.178], [-5.77, -3.331, -1.178], [-3.846, 0.0, 1.178], [-3.846, -6.662, 1.178], [0.0, 0.0, 1.178], [0.0, -6.662, 1.178], [-1.923, -3.331, 1.178], [-5.77, -3.331, 1.178], [0.0, -8.883, 1.963], [-1.923, -5.552, 1.963], [-3.846, -8.883, 1.963], [-5.77, -5.552, 1.963], [0.0, -2.221, 1.963], [-3.846, -2.221, 1.963], [0.0, -8.883, 4.318], [-1.923, -5.552, 4.318], [-3.846, -8.883, 4.318], [-5.77, -5.552, 4.318], [0.0, -2.221, 4.318], [-3.846, -2.221, 4.318], [-5.77, -7.773, 5.104], [0.0, -4.442, 5.104], [-1.923, -7.773, 5.104], [-3.846, -4.442, 5.104], [-5.77, -1.11, 5.104], [-1.923, -1.11, 5.104], [-1.851, -1.07, 7.463], [-5.761, -1.095, 7.446], [-5.713, -7.759, 7.435], [-1.955, -7.779, 7.464], [-0.083, -4.429, 7.47], [-3.896, -4.459, 7.491], [0.008, -6.714, 8.18], [-1.883, -10.015, 8.216], [-5.689, -9.946, 8.327], [-5.826, -3.307, 8.233], [-2.033, -3.264, 8.273], [-3.837, -6.664, 8.342], [-0.298, -4.404, 10.314], [-3.51, -0.383, 10.512], [0.008, -7.085, 10.479], [-7.153, 0.66, 10.607], [-5.734, -2.962, 10.532], [-2.449, -2.668, 10.63], [-4.143, -7.175, 10.649], [-5.887, -5.622, 11.315], [-1.991, -6.238, 11.603], [0.146, -9.153, 11.567], [-5.56, -0.849, 11.631], [-0.573, -2.037, 11.814], [-4.018, -3.776, 11.911], [-2.717, -8.522, 13.059], [0.198, -6.94, 13.221], [-3.064, -1.289, 13.149], [-6.2, -3.041, 13.214], [-1.614, -4.152, 13.204], [-5.68, -9.913, 13.256], [-4.375, -5.958, 13.368], [-1.293, -7.82, 14.478], [-4.194, -9.247, 14.524], [-1.537, -0.614, 14.484], [-4.603, -2.114, 14.456], [-6.856, -1.47, 14.482], [-1.975, -9.904, 14.461], [1.019, -8.478, 14.484], [-5.991, -6.424, 14.584], [-0.689, -5.588, 14.505], [-0.026, -3.576, 14.533], [-5.275, -4.365, 14.531], [-3.504, -7.308, 14.571], [-2.967, -4.984, 14.558], [-2.324, -2.708, 14.518], [-6.827, -4.96, 15.791], [-3.783, -3.521, 15.77], [-0.741, -2.063, 15.768], [-5.147, -7.893, 15.806], [-2.124, -6.402, 15.804], [-5.382, -0.711, 15.788], [-0.465, -9.228, 15.786], [-5.965, -6.396, 16.996], [-2.957, -4.949, 16.995], [0.054, -3.513, 16.997], [-4.287, -9.286, 17.017], [-1.308, -7.821, 17.014], [-4.586, -2.126, 17.024], [-1.573, -0.674, 17.012], [0.187, -7.058, 18.191], [-4.465, -5.642, 18.201], [-1.451, -4.244, 18.206], [-5.797, -10.028, 18.193], [-2.832, -8.474, 18.197], [-6.106, -2.848, 18.204], [-3.064, -1.429, 18.203], [-5.971, -6.377, 19.4], [-2.973, -4.925, 19.434], [0.078, -3.547, 19.404], [-4.313, -9.252, 19.426], [-1.297, -7.784, 19.436], [-4.613, -2.103, 19.43], [-1.577, -0.705, 19.429], [-6.855, -4.995, 20.626], [-3.745, -3.468, 20.699], [-0.804, -2.187, 20.64], [-5.163, -7.815, 20.635], [-2.104, -6.332, 20.661], [-5.391, -0.654, 20.698], [-0.48, -9.242, 20.684]]}}], "notes_on_the_results": {"notes": ["at electron barriers under 0.11 eV the Fermi level is inside r²SCAN's own conduction band, whose electrons may hold the barrier up", "in all of its cells the two crystals have mixed, so the interface isn't abrupt: the barrier there is that of the mixed layer found, and not of the contact's own crystal and face, and the interface energy includes the heat of that reaction, as far as this thin cell and short search let it go", "the search could add or remove atoms at the chemical potentials given, as if from a reservoir, and the interface energy includes what that gained; had the two crystals been their only source, with pure elements left over, the same cells would give 0.06 J/m², or less if those elements reacted in turn"]}, "run_times": ["structure search with the learned potential PET-MAD, 5 runs (82 to 196 atoms): 579 to 1,156 s each on 16 vCPUs (AMD EPYC).", "r²SCAN relaxation in our DFT code, 2 runs (141 to 174 atoms): 135 to 384 s each on 16 vCPUs (AMD EPYC, Intel Xeon).", "r²SCAN single point in our DFT code (141 atoms): 310 s on 16 vCPUs (AMD EPYC).", "r²SCAN single point in our DFT code (174 atoms): 153 s on 16 vCPUs (AMD EPYC)."]}